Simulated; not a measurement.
{"formula": "Rh4AsP", "space_group": "P4/mmm", "property": "electric field gradients and quadrupole couplings", "method": {"name": "r²SCAN", "program": "dft", "known_error": "In our tests on 74 crystals, 83 quadrupole couplings of various elements lay typically 10% from the measured ones, and within 25% four times in five, though small ones can be far off."}, "notes": ["The gradients are for atoms at rest. Vzz is the tensor's principal value of largest size. A coupling is the size of eQVzz/h, for the isotope's tabulated quadrupole moment Q (Stone, IAEA, INDC(NDS)-0833, 2021)."], "caution": "Some of these results are doubtful; see the notes after them.", "values": {"sites": {"Rh": {"Vzz_1e21_V_per_m2": -0.84, "asymmetry": 0.18}, "As": {"Vzz_1e21_V_per_m2": 0.89, "asymmetry": 0.0, "Vzz_axis": "along c", "isotope": "75As", "quadrupole_coupling_size_MHz": 6.68, "highest_NQR_line_MHz": 3.34}, "P": {"Vzz_1e21_V_per_m2": -0.36, "asymmetry": 0.0}}}, "structure": {"cell": {"a": 3.954, "c": 5.62}, "sites": [["Rh", "4i", 0, 0.5, 0.2584], ["As", "1a", 0, 0, 0], ["P", "1d", 0.5, 0.5, 0.5]], "relaxed_in": "r²SCAN", "starting_structure": "a calculated one from the Open Quantum Materials Database"}, "ground_state": {"method": "r²SCAN", "program": "dft", "energy_above_hull_meV_per_atom": 11, "magnetic_order": "none"}, "notes_on_the_results": {"notes": ["By Löwdin's projections, As's p orbital along the axis of Vzz holds 1.13 electrons, and the two across it 1.15 each on average. These counts move charge from anions to cations, so they compare only between sites with like neighbours, and to about 0.03 electron. In our tests an imbalance of under 0.2 electron followed the gradient poorly.", "At Rh and P, a coarser mesh of k-points may change the gradient by up to a quarter, or by 0.04 × 10²¹ V/m² where it is small."]}, "run_times": {"this_property": ["r²SCAN single point with electric field gradients (6 atoms, 4,500 k-points): 8 s on 16 vCPUs (AMD EPYC).", "r²SCAN single point with electric field gradients (6 atoms, 2,048 k-points): 16 s on 4 vCPUs (AMD EPYC).", "r²SCAN single point (6 atoms, 972 k-points): 12 s on 4 vCPUs (AMD EPYC).", "Together these used 4.0 vCPU-minutes."]}}